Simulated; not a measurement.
{"formula": "YAg2Ga", "space_group": "P6_3/mmc", "property": "optical response and colour of a metal", "method": {"name": "r²SCAN", "program": "dft", "known_error": "In our tests on 21 metals, its reflectance near 633 nm missed the measured one by 4 percentage points in the median, but by 19 to 28 in copper, TiN and AuAl₂, and in an earlier test by 38 in VN."}, "notes": ["The spectrum is that of independent particles, without local fields or spin–orbit coupling. The free electrons' damping isn't calculated, but taken as 0.1 eV. The transitions between bands are smeared by 0.1 eV, and their lifetimes, which would smooth peaks and dips, are left out.", "A reflectance is a flat surface's at normal incidence, and the colour is that of its mirror reflection in daylight. They and ε are means over polarisations. The film is free-standing and has that mean ε, and the sunlight is AM1.5G. The sphere is far smaller than the wavelength, and a value for a range is a mean over photon energy. The dip is the lowest clear local minimum from 390 to 750 nm, and its place is only rough.", "r²SCAN puts the filled d bands of Ag too high, so any transitions from them begin too low, in a true metal by some tenths of an eV.", "The lowest plasmon is taken as the first energy at which ε₁ rises through zero with an ε₂ under 2, or under 5 if that zero is sharp. The strongest peak of energy loss can lie far higher."], "values": {"unscreened_plasma_energy_of_free_electrons_eV": 4.75, "least_unscreened_plasma_energy_over_polarisations_eV": 3.59, "polarisation_of_plasmon_and_onset": "across c", "lowest_plasmon_eV": 1.74, "interband_onset_eV": null, "width_of_clear_window_above_plasmon_eV": 0.0, "reflectance_percent": {"450 nm": 46, "550 nm": 45, "633 nm": 41, "650 nm": 38}, "permittivity_at_633_nm": {"ε1": 4.5, "ε2": 13}, "dip_in_reflectance": {"wavelength_nm": 690, "reflectance_percent": 33}, "interband_ε2": {"0.5 eV": 75, "0.75 eV": 32, "1 eV": 22, "1.25 eV": 15, "1.5 eV": 8.9, "2 eV": 13, "3 eV": 12, "5 eV": 7.0}, "colour_CIELAB": {"L*": 73, "a*": -2, "b*": -2, "C*": 3}, "sunlight_absorbed_by_an_opaque_piece_percent": 41, "daylight_through_a_10_nm_film_percent": 32, "width_of_hyperbolic_range_eV": 0.0, "absorption_of_a_small_sphere_in_water_um2_per_um3": {"400 to 700 nm": 18, "700 to 1350 nm": 10}, "mean_interband_ε2_from_800_to_2500_nm": 26}, "structure": {"cell": {"a": 4.558, "c": 9.038}, "sites": [["Y", "2c", "1/3", "2/3", 0.25], ["Ag", "4f", "1/3", "2/3", 0.586], ["Ga", "2a", 0, 0, 0]], "relaxed_in": "r²SCAN", "starting_structure": "a guess, made by putting other elements into a known structure and scaling its cell"}, "ground_state": {"method": "r²SCAN", "program": "dft", "energy_above_hull_meV_per_atom": 103, "magnetic_order": "none"}, "notes_on_the_results": {"notes": ["The free electrons' plasma energy is 4.75 eV (5.2 across c and 3.6 along c). The plasmon is given for light polarised across c, where the crystal conducts best. With the transitions between bands, the lowest plasmon lies at 1.74 eV, where that polarisation's ε₁ rises through zero and ε₂, with the free electrons' part, is 4.9. With such a loss a zero counts only if its width is under a fifth of its energy, and this one's width is 0.25 eV, which depends on the assumed damping. By axis, the lowest plasmons are: 1.74 eV across c and none under 8 eV (a zero at 1.81 eV is too damped) along c.", "Up to 8 eV, the mean ε₂ of the transitions between bands has a local peak of 14 at 2.4 eV. For light polarised across c, the ε₂ of the transitions between bands is already over 1 at 0.3 eV, the lowest energy that is looked at, so no onset is given. It is over 1 at the plasmon, so no clear window, in which it would stay under 1, opens there.", "At 633 nm, depending on the polarisation, it reflects 40% across c and 45% along c, a contrast of 5 points.", "Between 0.5 and 5 eV, a small sphere of it in water absorbs with its most prominent peak at 1.66 eV, where its cross-section for each volume is 30 μm² per μm³ and ε is −3.2 + 4.6i for the polarisation that absorbs most. By 5 eV that cross-section has risen further, to 65. The sphere's plasmon needs ε₁ near −3.5 and a small ε₂.", "From 4.88 eV to 7.13 eV, ε₁ is negative for one polarisation and positive for another, and that is the widest of several such stretches. But to count as hyperbolic it has to be larger in size than ε₂ in both, and no such range is 0.05 eV wide. Within that stretch it comes nearest at 6.08 eV, where ε is −2.6 + 3.4i across c and 1.4 + 3.9i along c."]}, "run_times": {"this_property": ["r²SCAN single point with independent-particle optics (8 atoms, 500 k-points, 121 bands, k·p interpolation between the k-points): 57 s on 4 vCPUs (AMD EPYC)."]}}